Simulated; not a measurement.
{"formula": "Th2SbON", "space_group": "I-4m2", "property": "relaxed structure and formation energy", "method": {"name": "r²SCAN", "program": "our DFT code", "known_error": "On compounds other than oxides and halides in our tests, it missed measured formation enthalpies by 0.06 eV per atom and volumes by 1.6% on average. Its competing phases and elements may have used any of our builds. Put on one zero, their energies agreed within 0.13 meV per atom in nine of ten, but about one magnetic run in fifty ended in another state."}, "notes": ["A learned potential took the relaxation's first steps, and DFT finished it. No distortion of lower symmetry was looked for, except any that an order of spins or orbitals brings, so the crystal may be unstable against one.", "The values with spin–orbit coupling rest on a further run, with no atom moved. All the others leave it out. In our tests on ThN and ThTe, the coupling raised the formation energy by 0.01 eV per atom in our DFT code, but by 0.06 and 0.03 in VASP.", "The hull is built from a list of measured and predicted phases of these elements, in the same method. Most of those were relaxed by a learned potential and then loosely by DFT, which in a few left the potential's cell as it was.", "In our tests the cohesive energies of Th to Cm missed by up to 1 eV per atom.", "The formation energy is relative to fcc Th, rhombohedral Sb, O₂ molecules and N₂ molecules.", "Thorium has no stable isotope, so this crystal is radioactive.", "With spin–orbit coupling a gap in r²SCAN is usually too narrow, so it needn't be nearer the real one than the gap without."], "caution": "Some of these results are doubtful; see the notes after them.", "structure": {"cell": {"a": 4.051, "c": 12.916}, "sites": [["Th", "4e", 0, 0, 0.3449], ["Sb", "2a", 0, 0, 0], ["O", "2c", 0, 0.5, 0.25], ["N", "2d", 0, 0.5, 0.75]], "relaxed_in": "r²SCAN", "before_relaxation": {"source": "a calculated one from the Alexandria database", "space_group": "I-4m2", "cell": {"a": 4.059, "c": 12.923}, "sites": [["Th", "4e", 0, 0, 0.345], ["Sb", "2a", 0, 0, 0], ["O", "2c", 0, 0.5, 0.25], ["N", "2d", 0, 0.5, 0.75]]}}, "values": {"formation_energy_eV_per_atom": -2.462, "energy_above_hull_meV_per_atom": 8, "cohesive_energy_eV_per_atom": 6.87, "band_gap_eV": 0.79, "gap_is_direct": true, "least_direct_gap_eV": 0.79, "density_g_per_cm3": 9.65, "volume_Å3_per_atom": 21.2, "magnetic_order": "none", "formation_energy_with_spin_orbit_eV_per_atom": -2.463, "band_gap_with_spin_orbit_eV": 0.54, "least_direct_gap_with_spin_orbit_eV": 0.54, "dimensions_of_bonding": 3, "is_polar": false, "nearest_neighbours_Å": {"Th–N": 2.37, "Th–O": 2.37, "Th–Sb": 3.5}, "neighbours": {"Th": "2 O at 2.37 Å, 2 N at 2.37 Å, 4 Sb at 3.50 Å and 9 Th (4 at 3.77, 1 at 4.01 and 4 at 4.05 Å)", "Sb": "8 Th at 3.50 Å", "O": "4 Th at 2.37 Å", "N": "4 Th at 2.37 Å"}, "lowest_mixture_of_other_formulas": [{"formula": "Th3Sb2N2", "space_group": "C2/m", "share_of_atoms": 0.7, "formation_energy_eV_per_atom": -1.622, "structure_is_from": "Alexandria"}, {"formula": "ThO2", "space_group": "Fm-3m", "share_of_atoms": 0.3, "formation_energy_eV_per_atom": -4.194, "structure_is_from": "the Materials Project"}], "energy_above_that_mixture_meV_per_atom": -69}, "measured": ["Measured on Th2NOSb ((Na0.25Bi0.75)2O2Cl type, I4/mmm): density 9.76 g/cm³ (oxygen saturated, X-ray density)."], "notes_on_the_results": {"notes": ["Through its 2 O and 2 N, Th shares edges with 4 Th, and corners with 4 Th (Th–N/O–Th 118°). That count leaves out Sb.", "The crystal lies 8 meV per atom above another structure of this formula, one from our own calculations in space group Cmme. That structure has a formation energy of −2.470 eV per atom and 21.3 Å³ per atom, and is listed with 10 atoms in its primitive cell. On its own mesh of k-points, that structure's gap is 0.8 eV in r²SCAN (a full calculation, which looks between those k-points, may find it up to 1 eV narrower, or closed).", "The relaxed crystal is itself among the listed phases, one from Alexandria.", "No moments survive from a start with parallel spins.", "The band gap is direct, at Γ. The valence bands are as high at a point near k = (0.16, 0, 0), to within 0.01 eV. Here k is in the reciprocal axes of the conventional cell.", "Without spin–orbit coupling, a narrow gap in r²SCAN of a compound of Sb, Te, Hg or Tl can be too wide as well as too narrow."]}, "run_times": {"relaxation_and_ground_state": ["The learned potential PET-MAD, first guess at the structure, which DFT may not use (5 atoms): 9 s on 4 vCPUs (Intel Xeon).", "Our DFT code, r²SCAN single point, 4 runs (5 atoms): from 7 s (100 k-points) to 18 s (100 k-points, spin-polarised) on 4 vCPUs (Intel Xeon), summing to 53 s.", "Our DFT code, r²SCAN relaxation (5 atoms, 200 k-points, 6 steps): 15 s on 4 vCPUs (Intel Xeon).", "Our DFT code, r²SCAN single point with band energies, 4 runs (5 atoms, 243 k-points): from 14 s (bands at 17 k-points) to 26 s (bands at 128 k-points) on 4 vCPUs (Intel Xeon), summing to 70 s.", "Our DFT code, r²SCAN+SOC single point with band energies (5 atoms, 100 k-points, bands at 9 k-points): 28 s on 4 vCPUs (Intel Xeon).", "Our DFT code, r²SCAN+SOC single point with band energies (5 atoms, 100 k-points, with a search for the band edges over many further k-points): 13 s on 16 vCPUs (Intel Xeon).", "Together these used 15 vCPU-minutes."]}}